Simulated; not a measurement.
{"material": "amorphous Ga₇₁Mg₂₉ oxide", "family": "amorphous oxide semiconductors", "design": {"base": "Ga", "second": "Mg", "second_percent": 29, "third": null, "third_percent": 0, "fourth": null, "fourth_percent": 0}, "nominal_atomic_percent": {"Ga": 30.15, "Mg": 12.31, "O": 57.54}, "method": "One cell of this glass, which learned potentials quenched from the melt and DFT then relaxed. One cell's values scatter about the glass's. Springs kept the hot anions from pairing. So fast a quench leaves more disorder than a real glass has, and the composition may really crystallise or unmix. VASP then calculated the cells in r²SCAN+rVV10 at one k-point, without spin. A cell counts as relaxed if no force is over 0.15 eV/Å. A learned potential proposes how the ions follow a strain or a field, and directions in which it slides are pinned. That can leave one cell's modulus a fifth too high. The moduli are Voigt's averages, an upper bound. Neighbours are counted within 1.32 times the cation's usual distance to its three nearest anions, and their means are over the cations. The mean bond length averages each kind of bond's median. The formation energy is from the elements' crystals and molecules, whose runs had their own cutoff and k-meshes, with no correction. The electrons' responses are plain r²SCAN's. The spectrum is of independent electrons on a finer mesh, with the empty bands raised by HSE06's shift. Tauc's line is fitted where α is 30,000 to 200,000 per cm, and no gap is given where it ends well below the cells' lowest transitions. The index is at 633 nm, from ε∞ in a finite field, with that spectrum's dispersion.", "check_against_measurements": {"summary": "Against measurements on dense films and bulk glasses of oxides and oxynitrides, this method's mean error, and its root-mean-square error in a change, were: density 1% low and 5% (45 cases); Young's modulus 18% low and 21% (29 cases); index 1% high and 3% (34 cases); dielectric constant κ 3% low and 37% (76 cases); Tauc gap 13% low and 23% (31 cases, and 1 with no value). Over amorphous materials of all sorts, they were 1% high and 2% for 50 bond lengths, and 1% high and 13% for 53 coordination numbers. No formation energy or thermal conductivity was compared.", "properties": {"density": {"bar": "met", "least_change_taken_as_resolved": "12%"}, "Young's modulus": {"bar": "missed, with an error in a change of 21% (23% among films), against a bar of 11% and 64% for predicting no change", "least_change_taken_as_resolved": "26%"}, "refractive index": {"bar": "missed, with an error in a change of 4.1% among films, against a bar of 3.5% and 19% for predicting no change", "least_change_taken_as_resolved": "7%"}, "dielectric constant κ": {"bar": "missed, with an error in a change of 37% (45% among films), against a bar of 15% and 90% for predicting no change", "least_change_taken_as_resolved": "57%"}, "mean bond length": {"bar": "missed, with an error in a change of 2.7% among films, against a bar of 2% and 22% for predicting no change", "least_change_taken_as_resolved": "4%"}, "mean coordination number": {"bar": "missed, with an error in a change of 13% (15% among films), against a bar of 10% and 69% for predicting no change", "least_change_taken_as_resolved": "17%"}}}, "atoms_in_the_cell": {"Ga": 30, "Mg": 12, "O": 57}, "density_g_per_cm3": 4.984, "youngs_modulus_gpa": 138.147, "mean_coordination": 4.929, "mean_bond_length_angstrom": 1.941, "formation_energy_ev_per_atom": -2.278, "bulk_modulus_gpa": 110.531, "shear_modulus_gpa": 53.475, "failures": [], "structure_from_the_learned_potential": {"cubic_cell_side_angstrom": 10.365, "positions_angstrom": {"Ga": [[9.976, 4.305, 0.347], [7.718, 8.12, 4.748], [2.929, 1.782, 1.25], [7.467, 6.425, 0.058], [4.473, 7.109, 1.189], [4.199, 3.708, 3.551], [2.054, 4.735, 5.814], [0.925, 7.225, 9.972], [0.351, 2.951, 2.596], [7.607, 4.084, 8.183], [1.435, 8.252, 4.835], [0.656, 0.293, 6.855], [5.651, 0.794, 3.65], [4.539, 4.353, 7.93], [5.498, 8.912, 8.79], [7.566, 3.5, 3.268], [9.946, 7.617, 7.187], [2.801, 0.699, 4.027], [0.147, 4.631, 7.955], [8.168, 9.311, 1.765], [5.232, 10.354, 0.914], [4.565, 8.14, 4.638], [5.428, 1.506, 8.727], [2.646, 4.553, 0.353], [10.038, 2.959, 5.615], [8.479, 9.272, 9.278], [3.229, 7.2, 7.518], [9.532, 5.584, 5.128], [7.607, 0.046, 6.895], [0.837, 9.478, 2.017]], "Mg": [[6.02, 2.95, 5.651], [0.29, 1.141, 10.158], [4.181, 0.758, 6.402], [2.319, 2.372, 8.374], [1.939, 5.869, 2.906], [8.792, 0.798, 4.15], [5.594, 3.943, 0.608], [2.778, 9.879, 9.418], [6.616, 6.69, 7.093], [6.387, 6.184, 3.279], [9.499, 6.592, 2.455], [7.843, 1.816, 0.374]], "O": [[7.014, 1.887, 4.275], [8.358, 5.272, 3.691], [8.862, 5.632, 0.891], [7.581, 8.249, 0.268], [1.837, 1.91, 2.888], [9.319, 3.696, 9.003], [7.77, 9.839, 5.165], [5.975, 5.951, 1.115], [0.441, 8.896, 6.225], [6.118, 4.469, 6.969], [9.78, 2.54, 0.971], [9.135, 0.057, 7.916], [6.984, 3.033, 1.626], [7.494, 5.877, 8.689], [8.597, 7.03, 6.017], [4.212, 4.608, 9.678], [5.9, 4.335, 3.945], [3.042, 7.751, 5.688], [6.428, 0.21, 9.742], [8.988, 0.071, 0.298], [4.312, 2.148, 4.613], [2.199, 7.983, 8.842], [6.619, 2.936, 9.337], [1.372, 0.689, 8.501], [2.277, 0.649, 5.813], [0.572, 4.32, 4.725], [4.962, 7.267, 8.056], [4.729, 9.966, 4.795], [9.774, 7.835, 8.961], [6.622, 10.326, 2.194], [3.189, 5.36, 7.132], [4.58, 8.708, 0.203], [1.941, 2.851, 10.274], [9.605, 9.936, 2.836], [2.837, 6.262, 1.131], [8.895, 4.179, 6.503], [4.278, 10.099, 8.072], [3.851, 3.526, 1.733], [9.879, 1.212, 5.755], [0.505, 6.858, 4.014], [0.957, 5.345, 9.611], [2.002, 9.366, 3.492], [9.3, 2.685, 3.713], [4.13, 0.675, 2.431], [0.846, 4.593, 1.872], [4.664, 7.353, 3.002], [1.24, 3.402, 7.045], [0.44, 7.792, 1.296], [6.117, 7.266, 5.199], [0.542, 6.045, 6.79], [4.116, 2.527, 7.663], [3.049, 4.947, 4.264], [7.134, 8.772, 7.855], [1.736, 0.116, 0.762], [6.289, 1.324, 6.954], [7.906, 7.769, 2.956], [4.139, 1.206, 10.26]]}}, "structure_relaxed_by_dft": {"cubic_cell_side_angstrom": 10.316, "positions_angstrom": {"Ga": [[9.932, 4.267, 0.343], [7.676, 8.079, 4.719], [2.905, 1.769, 1.248], [7.441, 6.391, 0.031], [4.447, 7.085, 1.132], [4.151, 3.704, 3.535], [2.035, 4.71, 5.768], [0.992, 7.176, 9.973], [0.371, 2.997, 2.643], [7.582, 4.05, 8.112], [1.397, 8.219, 4.837], [0.639, 0.283, 6.859], [5.639, 0.787, 3.649], [4.517, 4.346, 7.893], [5.52, 8.867, 8.751], [7.519, 3.481, 3.239], [9.871, 7.543, 7.187], [2.793, 0.692, 4.029], [0.147, 4.569, 7.92], [8.145, 9.251, 1.76], [5.235, 0.021, 0.914], [4.514, 8.092, 4.6], [5.413, 1.511, 8.676], [2.597, 4.526, 0.359], [9.976, 2.905, 5.587], [8.479, 9.238, 9.244], [3.235, 7.172, 7.493], [9.488, 5.543, 5.096], [7.606, 0.08, 6.853], [0.837, 9.437, 2.021]], "Mg": [[5.971, 2.964, 5.621], [0.321, 1.167, 10.131], [4.157, 0.773, 6.371], [2.317, 2.355, 8.331], [1.964, 5.949, 2.853], [8.725, 0.792, 4.112], [5.548, 3.912, 0.597], [2.805, 9.837, 9.383], [6.601, 6.637, 7.028], [6.338, 6.159, 3.245], [9.449, 6.543, 2.449], [7.825, 1.803, 0.355]], "O": [[6.974, 1.896, 4.281], [8.316, 5.239, 3.658], [8.811, 5.584, 0.897], [7.518, 8.217, 0.249], [1.83, 1.903, 2.898], [9.277, 3.608, 8.963], [7.686, 9.804, 5.119], [5.939, 5.914, 1.091], [0.399, 8.84, 6.228], [6.085, 4.484, 6.917], [9.734, 2.528, 1.017], [9.112, 0.13, 7.922], [6.91, 2.97, 1.612], [7.543, 5.857, 8.608], [8.53, 6.978, 5.993], [4.17, 4.585, 9.64], [5.858, 4.329, 3.912], [3.012, 7.719, 5.678], [6.454, 0.247, 9.709], [8.998, 0.062, 0.335], [4.262, 2.156, 4.618], [2.216, 7.964, 8.812], [6.57, 2.961, 9.29], [1.395, 0.675, 8.49], [2.249, 0.638, 5.812], [0.567, 4.247, 4.665], [4.977, 7.207, 8.034], [4.68, 9.923, 4.776], [9.764, 7.799, 8.964], [6.611, 10.264, 2.211], [3.146, 5.335, 7.112], [4.568, 8.7, 0.187], [1.895, 2.816, 10.218], [9.567, 9.861, 2.87], [2.769, 6.306, 1.027], [8.831, 4.128, 6.464], [4.3, 10.059, 8.027], [3.802, 3.535, 1.715], [9.8, 1.156, 5.721], [0.481, 6.812, 4.008], [0.947, 5.303, 9.546], [2.018, 9.3, 3.484], [9.236, 2.658, 3.696], [4.124, 0.686, 2.418], [0.887, 4.613, 1.855], [4.564, 7.282, 2.964], [1.231, 3.348, 6.995], [0.428, 7.74, 1.329], [6.068, 7.216, 5.146], [0.517, 5.981, 6.728], [4.095, 2.523, 7.601], [3.02, 4.976, 4.221], [7.151, 8.74, 7.8], [1.754, 0.11, 0.769], [6.283, 1.358, 6.917], [7.852, 7.706, 2.926], [4.135, 1.229, 10.2]]}}, "run_times": ["melt and quench on the learned potential PET-MAD-S 1.6 (with VASP's single points, to correct its pressure), 6 runs (99 to 101 atoms): 2,053 to 3,071 s each on 16 vCPUs (AMD EPYC).", "r²SCAN+rVV10 relaxation in VASP, 6 runs (99 to 101 atoms): 774 to 1,893 s each on 16 vCPUs (AMD EPYC, Intel Xeon).", "r²SCAN response to a field in VASP, 4 runs (99 to 101 atoms): 1,358 to 2,921 s each on 16 vCPUs (AMD EPYC).", "r²SCAN+rVV10 force constants in VASP, 4 runs (99 to 101 atoms): 1,161 to 1,459 s each on 16 vCPUs (AMD EPYC, Intel Xeon).", "r²SCAN+rVV10 elastic constants in VASP, 4 runs (99 atoms): 1,314 to 2,217 s each on 16 vCPUs (AMD EPYC, Intel Xeon).", "HSE06 levels in VASP, 4 runs (99 to 101 atoms): 199 to 333 s each on 16 vCPUs (AMD EPYC, Intel Xeon).", "r²SCAN optical spectrum in VASP, 4 runs (99 to 101 atoms): 1,057 to 3,218 s each on 16 vCPUs (AMD EPYC, Intel Xeon).", "r²SCAN+rVV10 elastic constants in VASP, with no result, 2 runs: 2,249 to 2,428 s each on 16 vCPUs (AMD EPYC)."]}